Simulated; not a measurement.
{"material": "amorphous Hf₅₄Ta₂₈La₁₈ oxide", "family": "amorphous high-κ oxides", "design": {"base": "Hf", "second": "La", "second_percent": 18, "third": "Ta", "third_percent": 28, "fourth": null, "fourth_percent": 0, "nitrogen": 0}, "nominal_atomic_percent": {"Hf": 17.7, "La": 5.9, "O": 67.21, "Ta": 9.18}, "method": "One cell of this glass, which learned potentials quenched from the melt and DFT then relaxed. One cell's values scatter about the glass's. Springs kept the hot anions from pairing. So fast a quench leaves more disorder than a real glass has, and the composition may really crystallise or unmix. VASP then calculated the cells in r²SCAN+rVV10 at one k-point, without spin. A cell counts as relaxed if no force is over 0.15 eV/Å. A learned potential proposes how the ions follow a strain or a field, and directions in which it slides are pinned. That can leave one cell's modulus a fifth too high. The moduli are Voigt's averages, an upper bound. Neighbours are counted within 1.32 times the cation's usual distance to its three nearest anions, and their means are over the cations. The mean bond length averages each kind of bond's median. The formation energy is from the elements' crystals and molecules, whose runs had their own cutoff and k-meshes, with no correction. The electrons' responses are plain r²SCAN's. The spectrum is of independent electrons on a finer mesh, with the empty bands raised by HSE06's shift. Tauc's line is fitted where α is 30,000 to 200,000 per cm, and no gap is given where it ends well below the cells' lowest transitions. The index is at 633 nm, from ε∞ in a finite field, with that spectrum's dispersion.", "check_against_measurements": {"summary": "Against measurements on dense films and bulk glasses of oxides and oxynitrides, this method's mean error, and its root-mean-square error in a change, were: density 1% low and 5% (45 cases); Young's modulus 18% low and 21% (29 cases); index 1% high and 3% (34 cases); dielectric constant κ 3% low and 37% (76 cases); Tauc gap 13% low and 23% (31 cases, and 1 with no value). Over amorphous materials of all sorts, they were 1% high and 2% for 50 bond lengths, and 1% high and 13% for 53 coordination numbers. No formation energy or thermal conductivity was compared.", "properties": {"density": {"bar": "met", "least_change_taken_as_resolved": "12%"}, "Young's modulus": {"bar": "missed, with an error in a change of 21% (23% among films), against a bar of 11% and 64% for predicting no change", "least_change_taken_as_resolved": "26%"}, "refractive index": {"bar": "missed, with an error in a change of 4.1% among films, against a bar of 3.5% and 19% for predicting no change", "least_change_taken_as_resolved": "7%"}, "dielectric constant κ": {"bar": "missed, with an error in a change of 37% (45% among films), against a bar of 15% and 90% for predicting no change", "least_change_taken_as_resolved": "57%"}, "Tauc gap": {"bar": "missed, with an error in a change of 23%, against a bar of 9% and 39% for predicting no change", "least_change_taken_as_resolved": "26%"}, "mean bond length": {"bar": "missed, with an error in a change of 2.7% among films, against a bar of 2% and 22% for predicting no change", "least_change_taken_as_resolved": "4%"}, "mean coordination number": {"bar": "missed, with an error in a change of 13% (15% among films), against a bar of 10% and 69% for predicting no change", "least_change_taken_as_resolved": "17%"}}}, "atoms_in_the_cell": {"Hf": 18, "La": 6, "O": 70, "Ta": 10}, "density_g_per_cm3": 8.674, "youngs_modulus_gpa": 122.713, "mean_coordination": 6.559, "mean_bond_length_angstrom": 2.176, "formation_energy_ev_per_atom": -3.542, "static_dielectric_constant": 20.565, "refractive_index": 2.117, "tauc_gap_ev": 5.027, "bulk_modulus_gpa": 100.909, "shear_modulus_gpa": 47.295, "electronic_dielectric_constant": 4.335, "hse06_gap_between_levels_at_gamma_ev": 4.976, "failures": [], "structure_from_the_learned_potential": {"cubic_cell_side_angstrom": 11.136, "positions_angstrom": {"Hf": [[5.182, 4.029, 6.676], [7.837, 4.092, 0.431], [3.884, 3.096, 9.51], [8.513, 6.319, 3.272], [5.265, 7.208, 4.497], [5.073, 6.429, 0.492], [8.964, 1.139, 10.808], [7.729, 9.373, 0.776], [10.544, 9.702, 2.609], [9.082, 1.609, 3.059], [6.179, 0.048, 9.278], [10.49, 7.562, 5.773], [2.479, 1.537, 6.399], [8.636, 2.843, 7.978], [10.785, 3.735, 5.084], [11.081, 4.385, 1.838], [1.227, 10.514, 11.009], [5.606, 1.632, 1.364]], "La": [[7.077, 5.956, 8.637], [0.168, 5.27, 8.632], [2.136, 7.236, 2.783], [1.746, 1.298, 3.111], [9.369, 8.876, 8.708], [5.812, 0.311, 4.86]], "O": [[0.607, 0.346, 6.416], [7.223, 2.076, 0.272], [3.88, 2.606, 7.311], [8.817, 11.029, 1.691], [8.208, 10.434, 10.251], [4.118, 5.771, 2.201], [10.952, 2.769, 3.137], [10.755, 9.111, 0.539], [3.455, 5.175, 6.766], [3.215, 7.122, 4.889], [10.759, 7.121, 9.918], [7.829, 4.391, 3.662], [1.114, 8.486, 6.815], [4.981, 6.823, 9.572], [4.04, 2.463, 0.431], [10.652, 0.253, 3.769], [9.156, 5.551, 1.291], [6.6, 6.817, 3.097], [7.172, 8.358, 8.171], [4.892, 1.388, 9.459], [0.806, 5.996, 6.089], [7.678, 1.438, 9.109], [5.58, 9.089, 5.287], [6.131, 10.711, 7.256], [4.174, 8.556, 2.902], [1.391, 2.83, 5.285], [0.043, 4.314, 10.912], [4.207, 2.869, 2.926], [9.31, 2.819, 1.3], [11.082, 10.506, 9.047], [3.71, 8.217, 7.364], [5.831, 6.904, 6.491], [4.896, 9.426, 9.142], [6.061, 3.881, 1.636], [2.249, 6.679, 8.667], [9.737, 6.875, 7.513], [9.045, 0.96, 7.165], [10.394, 5.249, 3.752], [1.938, 1.046, 10.081], [6.787, 5.701, 11.021], [1.837, 3.41, 9.164], [5.979, 8.351, 0.902], [5.236, 4.288, 8.725], [0.118, 8.367, 3.897], [8.762, 7.224, 4.937], [1.61, 2.879, 1.137], [1.22, 10.304, 2.044], [5.792, 2.64, 5.239], [10.97, 0.876, 0.361], [6.023, 10.81, 0.411], [2.012, 9.298, 9.483], [10.21, 3.825, 7.049], [7.227, 3.988, 7.122], [8.98, 8.214, 2.126], [8.246, 11.107, 4.522], [6.942, 1.86, 3.047], [4.904, 0.044, 2.583], [2.86, 11.029, 7.564], [3.176, 10.469, 0.524], [9.849, 9.498, 6.333], [3.731, 4.836, 11.014], [0.352, 6.517, 1.488], [3.288, 0.795, 4.84], [5.272, 5.05, 4.742], [8.443, 4.164, 9.631], [10.201, 2.206, 9.498], [9.419, 2.235, 4.988], [8.379, 7.872, 10.739], [3.476, 7.878, 0.274], [1.853, 4.773, 2.608]], "Ta": [[3.359, 4.034, 1.606], [9.728, 0.165, 5.702], [10.08, 7.265, 0.463], [1.266, 10.135, 7.73], [5.618, 8.798, 7.232], [3.494, 8.001, 9.437], [2.524, 6.714, 6.633], [6.097, 3.718, 3.649], [4.551, 9.672, 1.426], [0.733, 2.457, 10.48]]}}, "structure_relaxed_by_dft": {"cubic_cell_side_angstrom": 11.012, "positions_angstrom": {"Hf": [[5.188, 3.938, 6.627], [7.777, 4.026, 0.492], [3.844, 3.135, 9.495], [8.335, 6.265, 3.138], [5.208, 7.069, 4.384], [5.148, 6.347, 0.736], [8.902, 1.119, 10.728], [7.684, 9.264, 0.688], [10.399, 9.673, 2.53], [8.928, 1.743, 3.106], [6.122, 0.042, 9.153], [10.191, 7.269, 5.538], [2.5, 1.464, 6.445], [8.577, 2.776, 7.883], [10.776, 3.794, 5.12], [10.953, 4.422, 1.802], [1.253, 10.373, 10.822], [5.41, 1.601, 1.075]], "La": [[7.07, 5.936, 8.59], [0.155, 5.206, 8.563], [2.072, 7.364, 2.785], [1.81, 1.272, 3.151], [9.27, 8.825, 8.452], [5.745, 0.242, 4.667]], "O": [[0.686, 0.18, 6.29], [7.221, 2.061, 0.32], [3.948, 2.464, 7.406], [8.726, 10.918, 1.621], [8.082, 10.332, 10.026], [4.028, 5.777, 2.392], [10.739, 2.949, 3.216], [10.552, 9.104, 0.464], [3.397, 4.95, 6.517], [3.208, 7.073, 4.851], [10.722, 7.169, 9.695], [7.804, 4.179, 3.194], [0.982, 8.184, 6.687], [5.035, 6.759, 9.624], [3.71, 2.511, 0.549], [10.581, 0.358, 3.664], [9.139, 5.528, 1.247], [6.399, 6.597, 2.771], [7.049, 8.352, 8.045], [4.996, 1.466, 9.858], [0.785, 5.739, 6.011], [7.539, 1.466, 8.997], [5.57, 8.943, 5.183], [5.933, 10.675, 7.149], [4.226, 8.52, 2.904], [1.419, 2.707, 5.272], [0.082, 4.349, 10.771], [4.05, 2.984, 3.074], [9.362, 2.773, 1.207], [0.041, 10.359, 8.855], [3.532, 8.166, 7.322], [5.618, 6.815, 6.491], [4.809, 9.306, 9.073], [5.805, 3.803, 1.507], [2.353, 6.431, 8.563], [9.481, 6.701, 7.341], [9.038, 0.809, 7.175], [10.146, 5.483, 3.996], [1.928, 1.067, 9.9], [6.802, 5.647, 10.986], [1.845, 3.416, 9.104], [5.95, 8.28, 0.869], [5.187, 4.304, 8.657], [0.016, 8.298, 3.831], [8.323, 7.238, 4.802], [1.463, 2.938, 1.252], [1.292, 10.033, 2.019], [5.753, 2.55, 5.183], [10.918, 0.831, 0.396], [6.01, 10.647, 0.422], [1.957, 9.031, 9.408], [10.202, 3.706, 7.054], [7.209, 3.966, 7.039], [8.866, 8.109, 2.048], [8.201, 0.045, 4.399], [6.765, 1.784, 2.922], [4.626, 0.178, 2.428], [2.918, 10.819, 7.533], [3.198, 10.41, 0.336], [9.676, 9.31, 6.091], [3.673, 4.899, 0.001], [0.416, 6.535, 1.408], [3.306, 0.743, 4.866], [5.464, 4.989, 4.727], [8.401, 4.106, 9.548], [10.122, 2.162, 9.409], [9.32, 2.263, 5.05], [8.299, 7.75, 10.495], [3.462, 7.816, 0.397], [1.73, 4.851, 2.736]], "Ta": [[3.223, 4.101, 1.717], [9.694, 0.142, 5.626], [10.007, 7.226, 0.363], [1.372, 9.82, 7.612], [5.472, 8.707, 7.121], [3.51, 7.804, 9.408], [2.486, 6.526, 6.547], [5.983, 3.579, 3.53], [4.491, 9.566, 1.336], [0.731, 2.442, 10.43]]}}, "run_times": ["melt and quench on the learned potential PET-MAD-S 1.6 (with VASP's single points, to correct its pressure), 6 runs (97 to 104 atoms): 7,026 to 10,191 s each on 4 vCPUs (AMD EPYC, Intel Xeon).", "r²SCAN+rVV10 relaxation in VASP, 6 runs (97 to 104 atoms): 669 to 2,925 s each on 16 vCPUs (AMD EPYC, Intel Xeon).", "r²SCAN response to a field in VASP, 4 runs (97 to 104 atoms): 3,132 to 4,641 s each on 16 vCPUs (AMD EPYC).", "r²SCAN+rVV10 force constants in VASP, 4 runs (97 to 104 atoms): 1,076 to 1,495 s each on 16 vCPUs (AMD EPYC, Intel Xeon).", "r²SCAN+rVV10 elastic constants in VASP, 6 runs (97 to 104 atoms): 1,672 to 3,074 s each on 16 vCPUs (AMD EPYC).", "HSE06 levels in VASP, 4 runs (97 to 104 atoms): 439 to 630 s each on 16 vCPUs (AMD EPYC, Intel Xeon).", "r²SCAN optical spectrum in VASP, 4 runs (97 to 104 atoms): 1,072 to 1,415 s each on 16 vCPUs (AMD EPYC)."]}